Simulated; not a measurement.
{"formula": "C10H10N2O3", "space_group": "P2_1", "property": "refractive index and optical absorption", "method": {"name": "r²SCAN+rVV10 by independent particles, moved to HSE06's gap, without excitons, local fields, phonons or spin–orbit coupling", "program": "dft", "known_error": "In our tests on three crystals of molecules or rare-gas atoms the refractive index was 6 to 9% too high, partly because their relaxed cells are denser than the measured ones."}, "notes": ["Local fields, which are strong in a molecule or a molecular ion, would lower the index most along its bonds, and can halve the birefringence, though they hardly changed a carbonate's.", "The onsets rest on HSE06's gap, which is too narrow in such crystals, and leave out excitons, which lower a real edge and so take back much of that error, or reverse it. In our two tests, that gap lay 0.3 and 0.4 eV above the measured edge of absorption.", "Coordinates of k are in the reciprocal axes of the conventional cell.", "The remaining notes are on the crystal's structure and ground state.", "In a crystal of molecules, the gap in r²SCAN+rVV10 was typically 35 to 45% narrower than by G₀W₀ in our tests."], "values": {"refractive_index_at_long_wavelengths": 1.73, "electronic_permittivity": 3.01, "refractive_index_at_589_nm": 1.78, "refractive_index_at_589_nm_by_polarisation": {"along b": 1.68, "at 4° from a": 1.7, "nearly perpendicular to the ab plane": 1.94}, "birefringence_at_long_wavelengths": 0.222, "birefringence_at_589_nm": 0.254, "abbe_number": 24, "onset_of_direct_absorption_at_1_per_μm_eV": 4.66, "onset_above_band_gap_eV": 0.02, "onset_of_direct_absorption_at_10_per_μm_eV": 4.68, "direct_absorption_at_589_nm_per_μm": 0, "efficiency_of_an_ideal_solar_cell_0.5_μm_thick_by_direct_absorption_percent": 0.0}, "structure": {"cell": {"a": 4.565, "b": 10.238, "c": 10.069, "beta": 101.97}, "sites": [["C", "2a", 0.0051, 0.0046, 0.4342], ["C", "2a", 0.0116, 0.015, 0.2974], ["C", "2a", 0.0669, 0.5, 0.9259], ["C", "2a", 0.1886, 0.5807, 0.1642], ["C", "2a", 0.2018, 0.465, 0.0709], ["C", "2a", 0.2011, 0.0848, 0.522], ["C", "2a", 0.2148, 0.0976, 0.2517], ["C", "2a", 0.3657, 0.6986, 0.1324], ["C", "2a", 0.3958, 0.1716, 0.4757], ["C", "2a", 0.4082, 0.1791, 0.3393], ["H", "2a", 0.0429, 0.1115, 0.841], ["H", "2a", 0.0656, 0.3854, 0.1005], ["H", "2a", 0.15, 0.4397, 0.5306], ["H", "2a", 0.2013, 0.0818, 0.6296], ["H", "2a", 0.2959, 0.1194, 0.0502], ["H", "2a", 0.2757, 0.5506, 0.2689], ["H", "2a", 0.3395, 0.3921, 0.815], ["H", "2a", 0.4395, 0.7448, 0.6971], ["H", "2a", 0.4594, 0.7329, 0.4508], ["H", "2a", 0.5144, 0.3404, 0.0437], ["O", "2a", 0.4159, 0.7884, 0.2179], ["O", "2a", 0.4476, 0.7005, 0.019], ["O", "2a", 0.503, 0.4276, 0.0863], ["N", "2a", 0.1615, 0.4577, 0.817], ["N", "2a", 0.1629, 0.0819, 0.1125]], "relaxed_in": "r²SCAN+rVV10", "starting_structure": "a measured one from the Crystallography Open Database"}, "ground_state": {"method": "r²SCAN+rVV10", "program": "dft", "energy_above_hull_meV_per_atom": 168, "magnetic_order": "none"}, "notes_on_the_results": {"notes": ["Every transition is moved up by 0.75 eV, which makes the least direct gap 4.66 eV, as in HSE06. That is also its band gap, to within 0.02 eV.", "The transition across r²SCAN+rVV10's least direct gap, at a point near k = (0.47, 0, −0.34), is weak: its Kane energy 2|p|²/m is 0.98 eV, as a mean over polarisations. The first transition at that point whose mean Kane energy is 1 eV or more lies 0.39 eV higher. But absorption is strong just above that gap, so the transition across the least direct gap doesn't describe the edge.", "Some polarisation reaches 1 per μm at 4.66 eV, and at 4.87 eV all of them do, a spread of 0.20 eV. The first polarisation lies at 36° from c and the last at 44° from a, 86° apart.", "Up to 12 eV, the mean ε₂, smoothed by 0.1 eV, has 5 peaks, of which the lowest in energy and the most prominent are 6.3 at 5.1 eV, 3.2 at 6.2 eV, 1.6 at 7.5 eV and 1.6 at 9.8 eV.", "The remaining notes are on the crystal's structure and ground state.", "Its volume ends 5% smaller than in the measured structure from which it began. The calculation leaves out thermal and zero-point expansion."]}, "run_times": {"this_property": ["HSE06 single point with band energies (50 atoms, 12 k-points, bands at 8 k-points): 42 s on 16 vCPUs (Intel Xeon).", "r²SCAN+rVV10 single point with independent-particle optics (50 atoms, 40 k-points, 20-point k-mesh for the optics, 194 bands, k·p interpolation between the k-points): 47 s on 16 vCPUs (Intel Xeon).", "r²SCAN+rVV10 single point with independent-particle optics (50 atoms, 40 k-points, 1 k-point for the optics, 74 empty bands): 40 s on 16 vCPUs (Intel Xeon).", "Together these used 34 vCPU-minutes."]}}